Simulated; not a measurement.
{"formula": "RbV(SO4)2", "space_group": "P-3", "property": "Bader charges", "method": {"name": "r²SCAN+U (U = 1 eV on V), with Bader's analysis of the density", "program": "our DFT code", "known_error": "In our tests on over 100 crystals, our DFT code's and VASP's mean charges of an element differed by 0.01 e in the median, and by about 0.3 e at most, in perchlorates, where our DFT code's match a calculation with all the electrons."}, "notes": ["A Bader charge is not an oxidation state: in a salt it's usually smaller, and in an alloy it also counts how the atoms share the space.", "Our own script averages the atoms' charges, and gives any maximum of the density on a bond between two like atoms of a non-metal or metalloid to those atoms.", "The remaining notes are on the crystal's structure and ground state.", "In our tests on oxides, the gap in r²SCAN with a U missed measured ones by 0.5 eV on average, and was about as often too wide as too narrow.", "r²SCAN+U can choose the wrong magnetic order, or give one to a crystal that really has none."], "caution": "The crystal's structure or ground state is in some doubt; see the notes after the results.", "values": {"mean_charges_e": {"Rb": 0.92, "V": 2.08, "S": 4.1, "O": -1.4}, "mean_basin_volumes_Å3": {"Rb": 26.5, "V": 7.9, "S": 3.5, "O": 15.5}}, "structure": {"cell": {"a": 4.853, "c": 8.367}, "sites": [["Rb", "1a", 0, 0, 0], ["V", "1b", 0, 0, 0.5], ["S", "2d", "1/3", "2/3", 0.2973], ["O", "2d", "1/3", "2/3", 0.1239], ["O", "6g", 0.0665, 0.3604, 0.3575]], "relaxed_in": "r²SCAN+U (U = 1 eV on V)", "starting_structure": "a calculated one from the Open Quantum Materials Database"}, "ground_state": {"method": "r²SCAN+U", "program": "our DFT code", "energy_above_hull_meV_per_atom": 0, "magnetic_order": "ferromagnetic", "kind_of_order_is_decided_in_this_method": false}, "notes_on_the_results": {"notes": ["The basins leave out 3% of the cell, where the density is under 0.001 electrons per bohr³.", "The remaining notes are on the crystal's structure and ground state.", "The magnetic order is undecided, since the lowest states are too close to rank with confidence."]}, "run_times": {"this_property": ["Our DFT code, r²SCAN+U single point with Bader charges (12 atoms, 288 k-points, spin-polarised): 18 s on 16 vCPUs (Intel Xeon)."]}}